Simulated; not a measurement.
{"formula": "C6H7BrO4", "space_group": "P2_1", "property": "Bader charges", "method": {"name": "r²SCAN+rVV10, with Bader's analysis of the density", "program": "our DFT code", "known_error": "In our tests on over 100 crystals, our DFT code's and VASP's mean charges of an element differed by 0.01 e in the median, and by about 0.3 e at most, in perchlorates, where our DFT code's match a calculation with all the electrons."}, "notes": ["Sites are numbered by element in the order of the structure's list, and are given only where an element's atoms differ by 0.05 e or more.", "A Bader charge is not an oxidation state: in a salt it's usually smaller, and in an alloy it also counts how the atoms share the space.", "Our own script averages the atoms' charges, and gives any maximum of the density on a bond between two like atoms of a non-metal or metalloid to those atoms.", "The remaining notes are on the crystal's structure and ground state.", "In a crystal of molecules, the gap in r²SCAN+rVV10 was typically 35 to 45% narrower than by G₀W₀ in our tests."], "caution": "The crystal's structure or ground state is in some doubt; see the notes after the results.", "values": {"mean_charges_e": {"C": 0.72, "H": 0.07, "O": -1.17, "Br": -0.14}, "charges_of_unlike_sites_e": {"C1": 1.63, "C2": 0.41, "C3": 1.72, "C4": 0.01, "C5": 0.53, "C6": 0.01, "H1": 0.14, "H2": 0.05, "H3": 0.07, "H4": 0.04, "H5": 0.08, "H6": 0.06, "H7": 0.06, "O1": -1.13, "O2": -1.2, "O3": -1.13, "O4": -1.21}, "mean_basin_volumes_Å3": {"C": 6.8, "H": 6.3, "O": 15.2, "Br": 35.9}}, "structure": {"cell": {"a": 8.215, "b": 5.181, "c": 8.764, "beta": 101.58}, "sites": [["C", "2a", 0.0196, 0, 0.3117], ["C", "2a", 0.0293, 0.7758, 0.7272], ["C", "2a", 0.153, 0.2817, 0.0909], ["C", "2a", 0.2099, 0.824, 0.7281], ["C", "2a", 0.2577, 0.0922, 0.2032], ["C", "2a", 0.3812, 0.9436, 0.1332], ["H", "2a", 0.048, 0.3981, 0.3603], ["H", "2a", 0.2296, 0.8035, 0.6095], ["H", "2a", 0.2425, 1.0199, 0.7677], ["H", "2a", 0.2877, 0.6839, 0.8012], ["H", "2a", 0.3126, 0.8051, 0.0507], ["H", "2a", 0.4499, 0.0737, 0.0721], ["H", "2a", 0.4662, 0.8397, 0.2238], ["O", "2a", 0.007, 0.348, 0.1222], ["O", "2a", 0.0522, 0.3542, 0.6188], ["O", "2a", 0.1611, 0.9163, 0.2677], ["O", "2a", 0.1978, 0.3634, 0.9771], ["Br", "2a", 0.3841, 0.3224, 0.3736]], "relaxed_in": "r²SCAN+rVV10", "starting_structure": "a measured one from the Crystallography Open Database"}, "ground_state": {"method": "r²SCAN+rVV10", "program": "our DFT code", "energy_above_hull_meV_per_atom": 237, "magnetic_order": "none"}, "notes_on_the_results": {"notes": ["The remaining notes are on the crystal's structure and ground state.", "Its volume ends 6% smaller than in the measured structure from which it began. The calculation leaves out thermal and zero-point expansion.", "Another structure of this formula, a measured one (COD 7114917) in space group P-1, made of separate C₆H₇O₄Br molecules whose atoms are bonded differently, lies 7 meV per atom below the crystal."]}, "run_times": {"this_property": ["Our DFT code, r²SCAN+rVV10 single point with Bader charges (36 atoms, 120 k-points): 31 s on 16 vCPUs (Intel Xeon)."]}}